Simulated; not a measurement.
{"formula": "NiMoO4", "space_group": "C2/m", "property": "band gap", "method": {"name": "HSE06, without phonons or spin–orbit coupling", "program": "dft", "known_error": "In our tests on 44 magnetic insulators of 3d metals, HSE06 missed the measured gap, mostly an edge of absorption, by 0.7 eV on average, and was usually too wide."}, "notes": ["The least direct gap is taken within one spin.", "HSE06's band edges were sought on its k-mesh, at points where the ground state's bands lie at or near their edges, and where its own levels pointed to a narrower gap. So a place that symmetry doesn't fix is usually taken from those bands, and is only rough.", "Excitations within a partly filled d shell can absorb light far below this gap.", "Coordinates of k are in the reciprocal axes of the conventional cell.", "The remaining notes are on the crystal's structure and ground state.", "r²SCAN+U can choose the wrong magnetic order, or give one to a crystal that really has none."], "caution": "The crystal's structure or ground state is in some doubt; see the notes after the results.", "structure": {"cell": {"a": 9.611, "b": 8.793, "c": 7.65, "beta": 114.03}, "sites": [["Ni", "4g", 0, 0.1856, 0], ["Ni", "4i", 0.1852, 0, 0.3426], ["Mo", "4h", 0, 0.2188, 0.5], ["Mo", "4i", 0.2194, 0, 0.8619], ["O", "4i", 0.1503, 0, 0.0603], ["O", "4i", 0.1529, 0, 0.5888], ["O", "8j", 0.0011, 0.1513, 0.7368], ["O", "8j", 0.1559, 0.3381, 0.5793], ["O", "8j", 0.1613, 0.3443, 0.0783]], "relaxed_in": "r²SCAN+U (U = 2.4 eV on Ni and 2.7 eV on Mo)", "starting_structure": "a calculated one from the Materials Project"}, "values": {"band_gap_eV": 4.07, "gap_type": "between opposite spins", "valence_top_at": "near k = (0, 0.47, 0)", "conduction_bottom_at": "near k = (0.47, 0.02, −0.51)", "least_direct_gap_eV": 4.16, "least_direct_gap_at": "near k = (0.49, 0.04, −0.09)", "sizes_of_the_largest_moments_within_atomic_spheres_μB": {"Ni": 1.71}}, "measured": ["Measured: band gap 2.35 eV (monoclinic alpha-NiMoO4, powder, UV-Vis absorption).", "Measured: band gap 2.2 eV.", "Measured: ordered moment 1.45 μB (for Ni, 1.5 K, neutron powder diffraction).", "Measured: ordered moment 1.62 μB (for Ni, 1.5 K, neutron powder diffraction).", "Measured: smallest direct gap 2.99 eV (single crystal, 295 K, optical absorption)."], "ground_state": {"method": "r²SCAN+U", "program": "dft", "energy_above_hull_meV_per_atom": 0, "band_gap_eV": 3.13, "magnetic_order": "ferromagnetic", "kind_of_order_is_decided_in_this_method": false}, "notes_on_the_results": {"notes": ["The valence top is in the majority spin, and the conduction bottom in the other.", "The remaining notes are on the crystal's structure and ground state.", "The magnetic order is undecided, since the lowest states are too close to rank with confidence.", "The gap depends on the order: in r²SCAN+U and on the same k-points, another state, with opposed spins and no net moment, has a gap that is 0.14 eV wider."]}, "run_times": {"this_property": ["HSE06 single point with band energies (24 atoms, 18 k-points, bands at 5 k-points, spin-polarised): 2.3 min on 16 vCPUs (AMD EPYC)."]}}